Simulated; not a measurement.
{"formula": "Rb2BiNpSe4", "space_group": "P2/m", "property": "refractive index and optical absorption", "method": {"name": "r²SCAN+rVV10 by independent particles, moved to HSE06's gap, without excitons, local fields, phonons or spin–orbit coupling", "program": "dft", "known_error": "In our test on PbTe, whose gap spin–orbit coupling nearly closes, this method falsely made it a solar cell of 28% efficiency."}, "notes": ["In a magnet one shift for all transitions is crude, and those within an ion's own shell, which colour many such crystals, are missing. With Bi and Np, spin–orbit coupling could lower the edge by anything from almost nothing to about 1.2 eV, and no value from this spectrum is corrected for that. If p, d or f levels of Bi and Np form a band edge, spin–orbit coupling mixes them, which can brighten a weak or forbidden transition, though not one that parity forbids, and can shrink the spread between polarisations. r²SCAN+rVV10 misplaces the f levels of Np, so the transitions from or to them are unreliable.", "Spin–orbit coupling, which is left out, splits a partly filled f shell, and may change the gap and this spectrum markedly.", "The onsets share the error of HSE06's gap. We have no test on such magnets, and in our tests on four magnetic dioxides of actinides HSE06 missed the measured gap by 0.3 eV on average.", "The remaining notes are on the crystal's structure and ground state.", "A partly filled 5f shell has several states in r²SCAN, and a calculation can end in one that is up to 0.1 eV per atom above the lowest, with another gap and another ranking of the magnetic orders.", "The ground state's moments on neptunium are the spins alone, without the orbital moments that spin–orbit coupling brings. The real moments on neptunium, and their order, may be quite different, or they may vanish.", "r²SCAN puts the filled 5f levels of neptunium too high and the empty ones too low, so the real gap may be much wider than r²SCAN's.", "The ground state's band edges weren't searched for again with spin–orbit coupling, so its gap with that may be too wide. The ground state's two gaps alone don't show whether spin–orbit coupling has inverted the bands.", "With spin–orbit coupling a gap in r²SCAN+rVV10 is usually too narrow, unless the bands are inverted, so it needn't be nearer the real one than the gap without.", "r²SCAN+rVV10 can choose the wrong magnetic order, or give one to a crystal that really has none."], "caution": "Some of these results are doubtful; see the notes after them.", "values": {"refractive_index_at_long_wavelengths": 2.51, "electronic_permittivity": 6.29, "refractive_index_at_589_nm": 2.74, "refractive_index_at_589_nm_by_polarisation": {"perpendicular to the ab plane": 2.51, "along a": 2.8, "along b": 2.91}, "birefringence_at_long_wavelengths": 0.249, "birefringence_at_589_nm": 0.397, "abbe_number": null, "onset_of_direct_absorption_at_1_per_μm_eV": 2.53, "onset_above_band_gap_eV": 0.6, "onset_of_direct_absorption_at_10_per_μm_eV": 3.02, "direct_absorption_at_589_nm_per_μm": 0.14, "efficiency_of_an_ideal_solar_cell_0.5_μm_thick_by_direct_absorption_percent": 12.0}, "structure": {"cell": {"a": 7.485, "b": 4.313, "c": 8.287, "beta": 107.48}, "sites": [["Rb", "1a", 0, 0, 0], ["Rb", "1e", 0.5, 0.5, 0], ["Bi", "1f", 0, 0.5, 0.5], ["Np", "1g", 0.5, 0, 0.5], ["Se", "2m", 0.2355, 0, 0.7049], ["Se", "2n", 0.2668, 0.5, 0.2977]], "relaxed_in": "r²SCAN+rVV10", "starting_structure": "a calculated one from the Alexandria database"}, "ground_state": {"method": "r²SCAN+rVV10", "program": "dft", "energy_above_hull_meV_per_atom": 0, "magnetic_order": "antiferromagnetic"}, "notes_on_the_results": {"notes": ["Spin–orbit coupling takes much of r²SCAN+rVV10's gap, so this spectrum, which lacks it, may be far from the real one.", "Every transition is moved up by 0.89 eV, which makes the least direct gap 1.93 eV, as in HSE06. That is also its band gap.", "The transition across r²SCAN+rVV10's least direct gap is forbidden or nearly so: its Kane energy 2|p|²/m is under 0.01 eV. The first transition at that point whose mean Kane energy is 1 eV or more lies 1.31 eV higher.", "Direct absorption that is under 1 per μm, but can still matter in a thick piece, begins at the least direct gap of 1.93 eV.", "Some polarisation reaches 1 per μm at 2.31 eV, and at 2.85 eV all of them do, a spread of 0.54 eV. The first polarisation lies perpendicular to the bc plane and the last nearly perpendicular to the ab plane, 64° apart.", "Up to 9 eV, the mean ε₂, smoothed by 0.1 eV, has peaks of 12 at 5.0 eV and 5.3 at 8.2 eV.", "Light of 589 nm lies above the direct gap, so the index there is the real part of a complex one, which we haven't tested and which can change fast with the wavelength. The mean index rises by 0.2649 from 656 to 486 nm, for an Abbe number of 6.6, which doesn't count, since the crystal absorbs at or near those wavelengths.", "Sunlight (AM1.5G) offers 16.3 mA/cm² above the band gap of 1.93 eV, of which a film 500 nm thick on a mirror, with no reflection at its front, absorbs 8.1. With only the radiative loss of a perfect absorber with that gap, a film's efficiency would be 12.0%."]}, "run_times": {"this_property": ["HSE06 single point with band energies, 2 runs (32 atoms, 6 k-points, bands at 7 k-points, spin-polarised): 23 to 29 min each on 32 vCPUs (Intel Xeon).", "PBEsol+U single point, with its SCF unconverged, 2 runs (32 atoms, 6 k-points, spin-polarised): 6.0 to 15 min each on 4 vCPUs (Intel Xeon).", "PBEsol+U single point (32 atoms, 6 k-points, spin-polarised): 8.1 min on 16 vCPUs (Intel Xeon).", "PBEsol+U single point (32 atoms, 6 k-points, spin-polarised): 88 s on 4 vCPUs (Intel Xeon).", "PBEsol+U search for the lowest filling of the orbitals (32 atoms, 6 k-points, spin-polarised, light settings): 8.9 min on 16 vCPUs (Intel Xeon).", "r²SCAN+rVV10 single point with independent-particle optics, with its SCF unconverged, 2 runs (32 atoms, 48 k-points, spin-polarised): 10 min (1 k-point for the optics, 99 empty bands) and 14 min (224 empty bands) on 16 vCPUs (Intel Xeon).", "r²SCAN+rVV10 single point with independent-particle optics, 2 runs (32 atoms, 48 k-points, spin-polarised): 7.0 min (1 k-point for the optics, 99 empty bands) and 5.0 h (224 empty bands, k·p interpolation between the k-points) on 16 vCPUs (Intel Xeon).", "Together these used 121 vCPU-hours."]}}